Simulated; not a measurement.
{"formula": "C9H10O4", "space_group": "P-1", "property": "effective masses", "method": {"name": "r²SCAN+rVV10 without spin–orbit coupling or phonons, as the bare bands' conductivity masses, averaged over each edge's carriers at 300 K", "program": "The DFT code and BoltzTraP2 26.3.1"}, "notes": ["A carrier's mass is the harmonic mean over directions.", "The distance to the next band is the least at one k-point, among the states within 0.1 eV of the edge.", "Coordinates of k are in the reciprocal axes of the conventional cell.", "The remaining notes are on the crystal's structure and ground state.", "In a crystal of molecules, the gap in r²SCAN+rVV10 was typically 35 to 45% narrower than by G₀W₀ in our tests."], "values": {"electron_mass_mₑ": 3.8, "electron_masses_by_direction_mₑ": {"at 25° from the normal to the bc plane": 1.7, "at 11° from [01−1]": 7.5, "at 9° from [1−1−1]": 12}, "electron_density_of_states_mass_mₑ": 7.0, "effective_density_of_conduction_states_at_300_K_per_cm3": 4.7e+20, "conduction_bottom_at": "near k = (−0.06, 0.17, 0.17)", "distance_to_the_next_conduction_band_eV": 0.01, "hole_mass_mₑ": 5.4, "hole_masses_by_direction_mₑ": {"at 9° from [110]": 3.4, "at 17° from [1−1−1]": 6.6, "at 20° from [101]": 9.2}, "hole_density_of_states_mass_mₑ": 7.4, "effective_density_of_valence_states_at_300_K_per_cm3": 5e+20, "valence_top_at": "near k = (−0.1, 0.38, 0.13)", "distance_to_the_next_valence_band_eV": 0.02}, "structure": {"cell": {"a": 6.656, "b": 7.651, "c": 7.798, "alpha": 95.67, "beta": 94.68, "gamma": 96.46}, "sites": [["C", "2i", 0.0239, 0.343, 0.3318], ["C", "2i", 0.0508, 0.8237, 0.6258], ["C", "2i", 0.1078, 0.5684, 0.7725], ["C", "2i", 0.1791, 0.3219, 0.9157], ["C", "2i", 0.2327, 0.4105, 0.4013], ["C", "2i", 0.2441, 0.906, 0.6797], ["C", "2i", 0.3036, 0.6491, 0.8263], ["C", "2i", 0.3523, 0.9577, 0.2134], ["C", "2i", 0.3723, 0.8157, 0.7806], ["H", "2i", 0.0524, 0.1121, 0.4539], ["H", "2i", 0.0977, 0.1964, 0.9387], ["H", "2i", 0.1942, 0.9366, 0.1608], ["H", "2i", 0.2288, 0.4007, 0.0393], ["H", "2i", 0.3095, 0.2975, 0.8443], ["H", "2i", 0.2931, 0.0359, 0.6436], ["H", "2i", 0.361, 0.9647, 0.3544], ["H", "2i", 0.4089, 0.5844, 0.9032], ["H", "2i", 0.43, 0.8489, 0.1614], ["H", "2i", 0.4525, 0.5963, 0.4124], ["O", "2i", 0.0396, 0.4076, 0.8148], ["O", "2i", 0.3114, 0.5599, 0.3505], ["O", "2i", 0.33, 0.3286, 0.503], ["O", "2i", 0.435, 0.1215, 0.1593]], "relaxed_in": "r²SCAN+rVV10", "starting_structure": "a measured one from the Crystallography Open Database"}, "ground_state": {"method": "r²SCAN+rVV10", "program": "dft", "energy_above_hull_meV_per_atom": 214, "magnetic_order": "none"}, "notes_on_the_results": {"on_the_method": {"known_error": "We have no test on crystals of molecules or on bands as narrow as its electrons' and holes', whose masses depend strongly on the functional, and whose real carriers often hop as small polarons."}}, "run_times": {"this_property": ["r²SCAN+rVV10 single point with band energies, 6 runs (46 atoms, 24 k-points): from 8 s (bands at 2 k-points) to 41 s (bands at 320 k-points) on 16 vCPUs (Intel Xeon), summing to 2.7 min.", "BoltzTraP2, band interpolation and Boltzmann transport (46 atoms, 5 bands, 621 irreducible k-points): 6 s on 4 vCPUs (AMD EPYC).", "Together these used 43 vCPU-minutes."]}}